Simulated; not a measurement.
{"subject": "a clean grain boundary", "material": "W (bcc)", "boundary": "Σ75 (7-51)[11-2] symmetric tilt boundary", "method": "Plane-wave PAW DFT in our DFT code, at 0 K, without vibrations or spin–orbit coupling. The cell is a periodic bicrystal of 138 atoms, with two equivalent boundaries about 13 Å apart. r²SCAN relaxed its atoms (to 0.01 eV/Å, from a shaken start in place of the program's test for saddles) and its third vector, with the other two held at r²SCAN's bulk lattice. The boundary's energy is the bicrystal's excess over the perfect crystal, on the same k-points in the plane. The work of separation is the energy to part one boundary into two faces in the same repeat, so it has no plastic work and no larger reconstruction. The faces are as the cut leaves them, and may keep part of the boundary. r²SCAN relaxed the faces on a coarser mesh, and their energy is on the bicrystal's. The values in PBEsol and RPBE are single points on r²SCAN's structures, scaled evenly to each method's own bulk volume. The bicrystal's mesh has 40 k-points, a Gaussian smearing of 0.15 eV is extrapolated to none, and the smooth cutoff's middle is 450 eV in r²SCAN, 450 eV in PBEsol and 450 eV in RPBE. The search for lower electronic states was on for these energies.", "search": "Potentials only proposed the structures. 1,679 trials, many with annealing, varied the grains' slide and the boundary's number of atoms, in one coincidence cell alone. Most ran on the learned potential NEP89, and the learned potential PET-MAD ranked the best. The first two searches, which were independent, ended on the same energy. r²SCAN relaxed 3 candidates, and this is the lowest that ended soundly, or the simplest within 0.003 J/m² plus 0.7% of it. The cut is the weakest that the potential found among 124 flat and wavy ones.", "lab_check": "This sort missed its lab check, of clean boundaries in metals. The median of three of our higher-energy boundaries stood for a polycrystal. The energies were measured hot, and ours are at 0 K. Works of separation are unchecked.", "our_tests": "These are of samples from all our crystals. Of 62 boundaries searched again, about three times as long and from other seeds, 4 fell by 3 to 5% in energy and no other by over 1%. In 30, grains 1.7 times as thick changed the energy by 1.3% on average (at most 6.5%), and the excess volume by 0.03 Å (10% of its mean). Relaxing 13 again, with no symmetry and the program's own tolerances and test for saddles, left 12 within 0.5%, while one grain of the other transformed. On six, VASP's r²SCAN was within 3% of our DFT code's in the work of separation, and in the energy within 4%, or 0.003 J/m² for a twin of 0.02.", "geometry": {"relation": "The upper grain is the lower one turned by 180° about the boundary's normal.", "disorientation_deg": 23.1, "lower_grain's_directions": {"x": "[11-2]", "y": "[354]"}, "r²SCAN_lattice_constants_A": [3.169, 3.169, 3.169], "in_series": ["symmetric tilt about [11-2], at 23.1° (the tilt angle, which is 0° on (1-10))"]}, "boundary_energy_J_m2": {"r²SCAN": 2.74, "PBEsol": 2.635, "RPBE": 2.451}, "work_of_separation_J_m2": {"r²SCAN": 4.95, "PBEsol": 5.14, "RPBE": 4.28}, "agreement": "The methods agree on the sign of the boundary's energy, and span 11% of r²SCAN's value. The methods agree on the sign of the work of separation, and span 17% of r²SCAN's value.", "r²SCAN_plain_faces": {"about": "r²SCAN relaxed the perfect crystal's slab, 14 Å thick or more and in its smallest repeat, at the flat cut on this plane that the potential found weakest. Where the grains' planes differ, it's the mean of their two slabs. The work to those faces is the work of that cleaving less the boundary's energy.", "work_of_cleaving_the_perfect_crystal_J_m2": 7.66, "work_of_separation_to_those_faces_J_m2": 4.92}, "r²SCAN_form": {"about": "A bond joins atoms within 3.83 Å. An atom is disturbed if its nearest shells, of twelve or more atoms, lie, as a root mean square, over a tenth of the shortest bond from their places in either grain. A hole's radius is the distance from its middle to the nearest nucleus. Counts are for one boundary.", "excess_volume_A3_per_A2": 0.26, "repeat_in_coincidence_cells": 1, "repeat's_area_A2": 87.0, "the_boundary's_plane_is": "no mirror or glide plane", "disturbed_atoms_per_nm2": 32.2, "net_bonds_missing_per_nm2": 5.7, "bonds_cut_in_separation_per_nm2": 56.3, "shortest_distances_A": {"bicrystal": {"W–W": 2.43}, "bulk": {"W–W": 2.74}}, "roomiest_hole's_radius_A": {"bicrystal": 2.15, "bulk": 1.77}}, "r²SCAN_sites": {"about": "The 12 most disturbed of the boundary's unlike sites, and then the bulk's.", "columns": ["element", "height_over_the_boundary_A", "in_each_repeat", "bonds", "shortest_bond_A", "mean_bond_A", "voronoi_volume_A3", "bader_charge_e"], "rows": [["W", 0.36, 1, 11, 2.44, 2.79, 15.5, -0.21], ["W", -0.66, 1, 12, 2.43, 2.87, 15.8, -0.17], ["W", 0.36, 1, 13, 2.51, 2.93, 15.9, -0.12], ["W", 1.47, 1, 12, 2.49, 2.85, 15.7, -0.15], ["W", 1.38, 1, 13, 2.43, 2.91, 15.4, -0.08], ["W", -1.65, 1, 13, 2.51, 2.92, 15.9, -0.07], ["W", -0.68, 1, 13, 2.49, 2.93, 16.4, -0.05], ["W", 0.55, 1, 15, 2.68, 3.09, 18.1, 0.08], ["W", 1.53, 1, 13, 2.61, 2.91, 16.1, -0.1], ["W", 0.74, 1, 15, 2.65, 3.1, 18.2, 0.12], ["W", 0.39, 1, 13, 2.6, 2.93, 16.8, 0.05], ["W", -0.78, 1, 14, 2.61, 3.03, 17.6, 0.08], ["W", "bulk", null, 14, 2.74, 2.93, 15.9, 0.0]]}, "r²SCAN_other_forms": [{"repeat_in_coincidence_cells": 1, "boundary_energy_J_m2": 2.753, "excess_volume_A3_per_A2": 0.3}, {"repeat_in_coincidence_cells": 1, "boundary_energy_J_m2": 2.786, "excess_volume_A3_per_A2": 0.27}], "r²SCAN_structure": {"about": "The relaxed bicrystal, in Cartesian Å. One boundary lies at z = 12.89, and the other at about 0.", "cell": [[7.762, 0.0, 0.0], [3.881, 11.204, 0.0], [0.0, 0.0, 25.777]], "atoms": ["W 3.86 1.17 0.36", "W 1.21 0.30 0.36", "W 6.50 2.01 0.39", "W 1.36 3.01 0.47", "W 4.00 3.84 0.55", "W 6.61 4.63 0.74", "W 9.49 5.49 1.38", "W 4.36 6.38 1.47", "W 6.94 7.27 1.53", "W 9.52 8.19 1.57", "W 4.29 9.07 1.69", "W 6.81 9.98 1.93", "W 9.34 10.89 2.08", "W 7.95 0.69 2.55", "W 2.80 1.56 2.65", "W 5.40 2.44 2.75", "W 8.01 3.35 2.95", "W 2.91 4.18 3.21", "W 5.51 5.08 3.36", "W 8.08 6.00 3.57", "W 2.93 6.92 3.74", "W 5.51 7.80 3.89", "W 8.09 8.69 4.02", "W 10.66 9.58 4.18", "W 5.48 10.46 4.39", "W 4.17 0.15 4.55", "W 6.73 1.07 4.79", "W 1.57 1.97 4.99", "W 4.18 2.86 5.17", "W 6.77 3.77 5.36", "W 9.36 4.67 5.55", "W 4.19 5.56 5.73", "W 6.77 6.46 5.92", "W 9.35 7.36 6.09", "W 4.18 8.24 6.26", "W 6.77 9.13 6.43", "W 9.35 10.02 6.60", "W 4.18 10.92 6.77", "W 2.88 0.61 6.95", "W 5.46 1.51 7.14", "W 8.06 2.42 7.34", "W 2.89 3.32 7.52", "W 5.50 4.22 7.71", "W 8.07 5.13 7.96", "W 2.88 6.03 8.12", "W 5.47 6.90 8.32", "W 8.04 7.79 8.50", "W 10.62 8.68 8.64", "W 5.44 9.56 8.80", "W 8.02 10.47 8.96", "W 6.75 0.19 9.12", "W 1.57 1.08 9.32", "W 4.17 1.97 9.47", "W 6.83 2.88 9.73", "W 1.66 3.75 9.89", "W 4.28 4.62 10.01", "W 6.78 5.59 10.41", "W 9.32 6.49 10.57", "W 4.10 7.38 10.80", "W 6.64 8.25 10.96", "W 9.22 9.16 11.03", "W 4.05 10.08 11.10", "W 6.63 10.99 11.24", "W 5.38 0.72 11.36", "W 8.22 1.51 11.87", "W 3.07 2.32 12.01", "W 5.73 3.28 12.11", "W 8.35 4.15 12.20", "W 3.25 5.01 12.22", "W 7.78 10.04 13.25", "W 10.43 10.91 13.25", "W 5.15 9.20 13.28", "W 10.28 8.20 13.36", "W 7.64 7.36 13.43", "W 5.04 6.58 13.63", "W 2.15 5.71 14.27", "W 7.28 4.82 14.36", "W 4.70 3.93 14.41", "W 2.12 3.01 14.46", "W 7.35 2.13 14.58", "W 4.83 1.22 14.82", "W 2.30 0.32 14.97", "W 3.70 10.51 15.43", "W 8.84 9.65 15.53", "W 6.24 8.77 15.64", "W 3.64 7.86 15.84", "W 8.73 7.02 16.10", "W 6.13 6.12 16.25", "W 3.56 5.20 16.46", "W 8.71 4.28 16.63", "W 6.13 3.40 16.78", "W 3.55 2.51 16.91", "W 0.99 1.62 17.07", "W 6.16 0.75 17.28", "W 7.47 11.05 17.44", "W 4.92 10.13 17.68", "W 10.07 9.23 17.87", "W 7.47 8.34 18.06", "W 4.87 7.44 18.24", "W 2.28 6.53 18.44", "W 7.45 5.64 18.62", "W 4.88 4.74 18.81", "W 2.29 3.85 18.97", "W 7.46 2.96 19.15", "W 4.87 2.07 19.32", "W 2.29 1.18 19.49", "W 7.47 0.29 19.66", "W 8.77 10.60 19.84", "W 6.18 9.69 20.02", "W 3.58 8.78 20.23", "W 8.75 7.88 20.40", "W 6.14 6.99 20.60", "W 3.58 6.08 20.84", "W 8.76 5.18 21.01", "W 6.17 4.30 21.21", "W 3.61 3.41 21.39", "W 1.03 2.52 21.53", "W 6.20 1.64 21.69", "W 3.62 0.74 21.85", "W 4.89 11.02 22.01", "W 10.08 10.12 22.20", "W 7.47 9.23 22.36", "W 4.82 8.33 22.61", "W 9.98 7.46 22.78", "W 7.37 6.59 22.90", "W 4.86 5.61 23.30", "W 2.32 4.71 23.46", "W 7.54 3.83 23.69", "W 5.00 2.95 23.85", "W 2.43 2.04 23.92", "W 7.59 1.12 23.99", "W 5.02 0.21 24.12", "W 6.26 10.49 24.25", "W 3.43 9.69 24.76", "W 8.58 8.88 24.90", "W 5.92 7.93 25.00", "W 3.29 7.05 25.09", "W 8.40 6.20 25.11"]}, "run_times": ["search for the boundary's low forms, on the learned potential NEP89 (in LAMMPS) and the learned potential PET-MAD, 2 runs: 501 s each on 16 vCPUs (AMD EPYC).", "r²SCAN relaxation of the bulk, in our DFT code (1 atoms): 18 s on 16 vCPUs (AMD EPYC).", "r²SCAN relaxation of one form of the boundary, with single points of it and of the perfect crystal, in our DFT code, 3 runs (138 atoms): 932 to 1,019 s each on 32 vCPUs (AMD EPYC 9755, Intel Xeon).", "r²SCAN single points of the bicrystal and the perfect crystal, in our DFT code, 3 runs (138 atoms): 2,301 to 5,336 s each on 32 vCPUs (Intel Xeon).", "search for the weakest cut, on the learned potential PET-MAD (138 atoms): 118 s on 16 vCPUs (AMD EPYC).", "r²SCAN relaxation and single point of the cleaved cell, in our DFT code (138 atoms): 4,155 s on 32 vCPUs (Intel Xeon).", "PBEsol relaxation of the bulk, in our DFT code (1 atoms): 13 s on 16 vCPUs (AMD EPYC).", "PBEsol single points of the bicrystal and the perfect crystal, in our DFT code (138 atoms): 2,400 s on 32 vCPUs (AMD EPYC 9755).", "PBEsol single point of the cleaved cell, in our DFT code (138 atoms): 1,515 s on 32 vCPUs (Intel Xeon).", "RPBE relaxation of the bulk, in our DFT code (1 atoms): 14 s on 16 vCPUs (AMD EPYC).", "RPBE single points of the bicrystal and the perfect crystal, in our DFT code (138 atoms): 1,090 s on 32 vCPUs (Intel Xeon).", "RPBE single point of the cleaved cell, in our DFT code (138 atoms): 700 s on 32 vCPUs (AMD EPYC).", "search for the perfect crystal's weakest flat cut, on the learned potential PET-MAD (77 atoms): 32 s on 8 vCPUs (AMD EPYC).", "r²SCAN relaxation and single point of the cleaved cell, in our DFT code (77 atoms): 3,854 s on 16 vCPUs (Intel Xeon)."]}